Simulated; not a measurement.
{"formula": "MoSnSb", "space_group": "Fddd", "property": "orbital make-up of the electronic states", "method": {"name": "r²SCAN, with Löwdin's projections of the states", "program": "our DFT code", "known_error": "In our tests on 61 crystals, our DFT code and VASP agreed within 0.05 eV on a centre and 1 point on a share nine times in ten, but another choice of orbitals often changes a share by 10 to 60% of itself, and typically moves a centre by 0.1 eV, or by 0.3 for an early metal's d and 0.7 for a metal's p."}, "notes": ["Our DFT code projects the states on free atoms' orbitals, made orthogonal by Löwdin's method, and our own script averages over energy, so counts and shares are approximate.", "A shell's centre is the mean energy of the middle 80% of its filled states, over all its element's atoms, and its marks are the means around their 10% and 90% points. Its count includes its share of the bonds, so a formally empty shell has one too.", "Energies are from the Fermi level, and states are counted down to −17 eV. A shell may have gaps between its marks, so its centre is a mean and needn't be a level. Weight in a distant band can pull a mark far out, and the centre too.", "Densities of states are of both spins, and are converged to about 5%, except beside narrow peaks and in dips. Those at the Fermi level are averaged over about 0.1 eV, so beside a steep edge they take in its tail.", "The rest of the states lies in shells that aren't named, such as most elements' outer s, or in no orbital, as between the atoms. Most metals' empty p shells aren't projected on, so their neighbours' counts and shares take in part of that weight.", "These states are calculated without spin–orbit coupling, which would split Sb 5p and Sn 5p."], "values": {"filled_shells": {"Mo 4d": {"electrons_per_atom": 5.5, "centre_eV": -2.56, "lower_mark_eV": -5.9, "upper_mark_eV": -0.5}, "Sn 5s": {"electrons_per_atom": 1.4, "centre_eV": -7.45, "lower_mark_eV": -9.8, "upper_mark_eV": -3.1}, "Sn 5p": {"electrons_per_atom": 2.5, "centre_eV": -3.45, "lower_mark_eV": -8.4, "upper_mark_eV": -1.0}, "Sb 5s": {"electrons_per_atom": 1.6, "centre_eV": -10.01, "lower_mark_eV": -11.9, "upper_mark_eV": -5.5}, "Sb 5p": {"electrons_per_atom": 3.2, "centre_eV": -3.8, "lower_mark_eV": -7.4, "upper_mark_eV": -1.0}}, "states_at_the_fermi_level_per_eV_per_atom": 0.73, "mean_states_per_eV_per_atom_in_ranges_from_the_fermi_level": {"−1.5 to 0 eV": 0.56, "−0.3 to 0 eV": 0.63, "0 to 0.3 eV": 0.53, "0 to 1.5 eV": 0.69}, "shares_at_the_fermi_level_percent": {"Mo 4d": 60, "Sb 5p": 19, "Sn 5p": 12, "Sn 5s": 3, "Sb 5s": 2, "the rest": 4}, "states_at_the_fermi_level_per_eV_per_atom_of_its_element": {"Mo 4d": 1.33, "Sn 5s": 0.059, "Sn 5p": 0.27, "Sb 5s": 0.037, "Sb 5p": 0.42}}, "structure": {"origin_choice": 2, "cell": {"a": 5.708, "b": 9.801, "c": 18.157}, "sites": [["Mo", "16g", 0.125, 0.125, 0.2554], ["Sn", "16g", 0.125, 0.125, 0.5455], ["Sb", "16f", 0.125, 0.2819, 0.125]], "relaxed_in": "r²SCAN", "starting_structure": "a calculated one from the Alexandria database"}, "ground_state": {"method": "r²SCAN", "program": "our DFT code", "energy_above_hull_meV_per_atom": 127, "magnetic_order": "none"}, "notes_on_the_results": {"notes": ["Within 1.5 eV of the Fermi level the density of states, per eV and atom and averaged over about 0.1 eV, is highest (0.88) at +1.00 eV. Within 1.5 eV of the Fermi level it is lowest (0.44) at +0.25 eV."]}, "run_times": {"this_property": ["Our DFT code, r²SCAN single point with density of states (12 atoms, 8×8×8 k-mesh, 14×14×14 k-mesh for the density of states): 2.5 min on 16 vCPUs (Intel Xeon)."]}}